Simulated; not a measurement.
{"formula": "La3Au2", "space_group": "C2/m", "property": "Mössbauer parameters", "of": {"nucleus": "197Au"}, "method": {"name": "r²SCAN", "program": "dft", "known_error": "Those of linear gold(I) were 11 to 38% too small, and those of square-planar gold(III) up to 1.9 mm/s off, most of all where the measured one is near zero. These runs use the DFT code's usual PAW data, as the ground state did."}, "notes": ["The hyperfine field rests on the calculated magnetic order, leaves out its orbital and dipolar parts, which can be as large, and isn't given as a value. It has hardly been tested at this nucleus, and may be several times off.", "Spin–orbit coupling is left out, which can move the gradients at and beside Au. In our tests it moved some heavy elements' by next to nothing, and Bi's in Bi₂Se₃ by over half.", "The gradients are those of the magnetic state, whose order, uneven filling of the orbitals or slight distortion can give a site a gradient or an asymmetry that the structure's symmetry forbids.", "The line was fitted to shifts from −1.47 to +2.45 mm/s, so one outside that range may be further off."], "caution": "The crystal's structure or ground state is in some doubt; see the notes after the results.", "structure": {"cell": {"a": 12.42, "b": 4.068, "c": 7.304, "beta": 123.52}, "sites": [["La", "2a", 0, 0, 0], ["La", "4i", 0.1942, 0, 0.7002], ["Au", "4i", 0.486, 0, 0.6858]], "relaxed_in": "r²SCAN", "starting_structure": "a calculated one from the Alexandria database"}, "values": {"sites": {"Au": {"isomer_shift_mm_per_s": null, "quadrupole_splitting_mm_per_s": 3.25, "Vzz_1e21_V_per_m2": 29.4, "asymmetry": 0.5, "Vzz_axis": "along b", "contact_hyperfine_field_T": null}}}, "ground_state": {"method": "r²SCAN", "program": "dft", "energy_above_hull_meV_per_atom": 78, "magnetic_order": "antiferromagnetic"}, "notes_on_the_results": {"notes": ["The parameters are for atoms at rest. Velocities are for the γ ray of 77.3 keV. The splitting has the sign of eQVzz, for the ground level's tabulated quadrupole moment Q of +547 mb (Stone, IAEA, INDC(NDS)-0833, 2021).", "At Au the isomer shift comes out as +7.34 mm/s.", "At Au the calculation gives a contact hyperfine field of size 3.0 T.", "The isomer shift is against a source in Pt, from the density at the nucleus by a straight line that is fitted to the measured shifts of 12 sites. It misses those by nearly a fifth of their range, so the shift isn't given as a value.", "The remaining notes are on the crystal's structure and ground state.", "Another structure of this formula, one built by analogy with a form of Y₃Au₂, in space group P4/mbm, lies 42 meV per atom below the crystal.", "Only some starts reach its moments, and DFT often gives such a metal moments that the real one lacks, so this one's may not be real."]}, "run_times": {"this_property": ["r²SCAN single point with electric field gradients (5 atoms, 2,673 k-points, spin-polarised): 7.7 min on 16 vCPUs (Intel Xeon).", "r²SCAN single point with electric field gradients on a coarser k-mesh as a check (5 atoms, 1,323 k-points, spin-polarised): 91 s on 16 vCPUs (Intel Xeon).", "Together these used 2.4 vCPU-hours."]}}